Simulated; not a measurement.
{"formula": "PtSeS", "space_group": "R-3m", "property": "refractive index and optical absorption", "method": {"name": "r²SCAN+rVV10 by independent particles, moved to HSE06's gap, without excitons, local fields, phonons or spin–orbit coupling", "program": "dft", "known_error": "In our tests on 54 crystals with direct gaps over 1.2 eV, it missed the refractive index measured below the gap by 3% on average, while Abbe numbers were about a quarter too high, and absorption near the edge was often only half the measured."}, "notes": ["Local fields would lower the index and the absorption most for light polarised perpendicular to its layers. In our tests on four layered semiconductors, that index less the one within the layers was 0.2 to 0.6 too high, so a large birefringence may be half the real one, and a small one many times too small or of the wrong sign. If p, d or f levels of Pt form a band edge, spin–orbit coupling mixes them, which can shrink the spread between polarisations.", "The onsets share the error of HSE06's gap. In our tests on nine compounds of Pd, Pt or Ir without moments, none an oxide, fluoride or chloride, HSE06 missed the measured gap by 0.3 eV on average, either way.", "Coordinates of k are in the reciprocal axes of the conventional cell."], "caution": "The crystal's structure or ground state is in some doubt; see the notes after the results.", "structure": {"cell": {"a": 3.624, "c": 32.234}, "sites": [["Pt", "6c", 0, 0, 0.0759], ["Se", "6c", 0, 0, 0.2156], ["S", "6c", 0, 0, 0.372]], "relaxed_in": "r²SCAN+rVV10", "starting_structure": "a calculated one from the Open Quantum Materials Database"}, "values": {"refractive_index_at_long_wavelengths": 3.95, "electronic_permittivity": 15.6, "refractive_index_at_589_nm": 4.4, "refractive_index_at_589_nm_by_polarisation": {"across c": 4.66, "along c": 3.86}, "birefringence_at_long_wavelengths": 0.591, "birefringence_at_589_nm": 0.8, "abbe_number": null, "onset_of_direct_absorption_at_1_per_μm_eV": 1.41, "onset_above_band_gap_eV": 0.67, "onset_of_direct_absorption_at_10_per_μm_eV": 1.65, "direct_absorption_at_589_nm_per_μm": 40, "efficiency_of_an_ideal_solar_cell_0.5_μm_thick_by_direct_absorption_percent": 13.0}, "ground_state": {"method": "r²SCAN+rVV10", "program": "dft", "energy_above_hull_meV_per_atom": 18, "magnetic_order": "none"}, "notes_on_the_results": {"notes": ["Every transition is moved up by 0.50 eV, which makes the least direct gap 1.41 eV, as in HSE06. The band gap in HSE06 is 0.73 eV, and without phonons nothing is absorbed between the two.", "The transition across r²SCAN+rVV10's least direct gap, at a point near k = (0, 0.25, 1.25), is allowed: its Kane energy 2|p|²/m is 1.20 eV, as a mean over polarisations (0.22 across c and 3.2 along c).", "Some polarisation reaches 1 per μm at 1.41 eV, and at 1.55 eV all of them do, a spread of 0.15 eV. By axis, it is first reached at 1.55 eV across c and 1.41 eV along c.", "Up to 8 eV, the mean ε₂, smoothed by 0.1 eV, has peaks of 18 at 2.0 eV, 21 at 2.6 eV and 19 at 3.3 eV.", "Light of 589 nm lies above the direct gap, so the index there is the real part of a complex one, which we haven't tested and which can change fast with the wavelength. The mean index doesn't rise from 656 nm to 486, where it is 5.40 and 4.44, so it has no Abbe number.", "Sunlight (AM1.5G) offers 58.7 mA/cm² above the band gap of 0.73 eV, of which a film 500 nm thick on a mirror, with no reflection at its front, absorbs 32.2 by direct transitions. With only the radiative loss of a perfect absorber with that gap, a film's efficiency would be 13.0%. With so indirect a gap a real film also absorbs with a phonon's help, as silicon does, and could be far more efficient.", "Spin–orbit coupling, which is left out, widens the band gap by 0.05 eV, but hardly changes the least direct one.", "The remaining notes are on the crystal's structure and ground state.", "Another structure of this formula, one from the Materials Project in space group P3m1, lies 7 meV per atom below the crystal.", "In r²SCAN+rVV10, a gap as narrow as this crystal's is often half the real one, or less."]}, "run_times": {"this_property": ["HSE06 single point with band energies (6 atoms, 128 k-points, bands at 6 k-points): 42 s on 16 vCPUs (Intel Xeon).", "HSE06 single point (6 atoms, 128 k-points): 1.9 min on 16 vCPUs (Intel Xeon).", "r²SCAN+rVV10 single point with independent-particle optics (6 atoms, 338 k-points, 169-point k-mesh for the optics, 75 bands, k·p interpolation between the k-points): 27 s on 4 vCPUs (Intel Xeon).", "r²SCAN+rVV10 single point with independent-particle optics (6 atoms, 338 k-points, 1 k-point for the optics, 20 empty bands): 13 s on 4 vCPUs (Intel Xeon).", "Together these used 43 vCPU-minutes."]}}